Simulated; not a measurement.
{"formula": "Cd2PaVO6", "space_group": "R3", "property": "magnetic ordering temperature, exchange couplings and magnons", "method": {"name": "r²SCAN fit to collinear orders' energies, with a classical Monte Carlo", "program": "The DFT code and UppASD 6.0.2", "known_error": "On insulators in our tests, it came within a quarter of the measured ordering temperature for 8 of 17, and was mostly too high."}, "notes": ["These values belong to the calculated collinear order, which may well not be the real one, and another order would have others.", "The couplings are from the energies of collinear orders, with the relaxed crystal held. 12 runs were made, in cells of up to 40 atoms. The k-meshes have 36 to 90 points.", "The model leaves out anisotropy, which can hold a collinear order against a small gain.", "The Curie–Weiss temperature is much rougher than an ordering temperature, and can have the wrong sign where couplings compete.", "A coupling's neighbours are the number of such pairs that an atom of its first site has, on average.", "With the same couplings, quantum spins S would have mean-field and Curie–Weiss temperatures (S + 1)/S times as large as these classical ones.", "The values leave out spin–orbit coupling.", "The remaining notes are on the crystal's structure and ground state.", "Few compounds of Pa have been made, so a missing competing phase is likelier than usual.", "r²SCAN can choose the wrong magnetic order, or give one to a crystal that really has none."], "caution": "Some of these results are doubtful; see the notes after them.", "values": {"curie_temperature_K": null, "mean_field_temperature_K": null, "curie_weiss_temperature_K": 7.6, "model_keeps_the_order": false, "magnon_bandwidth_meV": null, "mean_spins_with_what_they_induce_μB": {"V": 2.0}, "chief_couplings": [{"pair": "V–V", "distance_Å": 5.57, "neighbours": 6, "J_meV": 0.35}, {"pair": "V–V", "distance_Å": 5.8, "neighbours": 6, "J_meV": -0.08}, {"pair": "V–V", "distance_Å": 8.04, "neighbours": 6, "J_meV": 0.06}]}, "structure": {"cell": {"a": 5.569, "c": 14.494}, "sites": [["Cd", "3a", 0, 0, 0], ["Cd", "3a", 0, 0, 0.4937], ["Pa", "3a", 0, 0, 0.2238], ["V", "3a", 0, 0, 0.7221], ["O", "9b", 0.0552, 0.3313, 0.796], ["O", "9b", 0.0673, 0.7085, 0.3027]], "relaxed_in": "r²SCAN", "starting_structure": "a calculated one from the Alexandria database"}, "ground_state": {"method": "r²SCAN", "program": "dft", "energy_above_hull_meV_per_atom": 96, "magnetic_order": "ferromagnetic", "kind_of_order_is_decided_in_this_method": false}, "notes_on_the_results": {"notes": ["They are fitted to E = −Σ J e·e over pairs of unit vectors, so a positive J favours parallel spins. There are 3 couplings, out to 8.0 Å, which take in those of longer bonds. The fit misses the energies by 0.01 meV per spin, where those energies span 1.7 meV per spin. One of the orders lies 0.13 meV per spin below the calculated order.", "All of one atom's couplings add up to: V +1.96 meV.", "Cooled in UppASD, the model ends in another collinear order, 0.12 meV per spin below this order. That gain is 11.2% of the cooled state's energy. In that state the V–V pairs at 5.80 Å that are parallel in this order have a mean cosine of −1.00, and the V–V pairs at 8.04 Å that are parallel in this order have a mean cosine of −1.00.", "In a classical Monte Carlo (UppASD) the cooled state orders at 5.5 K, against 8.5 K in mean field. Since that state isn't the collinear order that was calculated, neither of its temperatures is given as a value.", "The remaining notes are on the crystal's structure and ground state.", "The magnetic order is undecided, since the lowest states are too close to rank with confidence.", "The gap depends on the order: in r²SCAN and on the same k-points, another state, with opposed spins and no net moment, has a gap that is 0.20 eV wider.", "Without a U, the gap in r²SCAN of a compound with moments on an open d shell can be several times too narrow."]}, "run_times": {"this_property": ["r²SCAN single point, 12 runs (spin-polarised): from 10 s (20 atoms, 81 k-points) to 2.2 min (40 atoms, 48 k-points) on 16 vCPUs, summing to 13 min.", "UppASD, classical Heisenberg Monte Carlo temperature scan with the model's ground state (1 spin and 9 couplings per cell, supercells of some thousands of spins): 26 s on 16 vCPUs (Intel Xeon).", "Together these used 3.5 vCPU-hours."]}}